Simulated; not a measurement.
{"formula": "TaMnP", "space_group": "Pnma", "property": "shifts of the vibrations at Γ with pressure", "method": {"name": "harmonic modes at Γ, from force constants by displacements in r²SCAN, in cells with 2% less and more volume, with the shape and atoms relaxed, in the same magnetic order", "program": "The DFT code, with our own scripts for the modes and their slopes", "known_error": "In our only test on a metal, Sb, the slope was nearly twice the measured one, while in 14 insulators without moments, half of 62 measured slopes, all under 10 cm⁻¹ per GPa, were met within 0.4."}, "notes": ["A Grüneisen parameter is −d ln ν/d ln V, and a slope is that times the frequency over the bulk modulus, both at zero pressure and 0 K.", "In our tests, two codes' Grüneisen parameters differed by up to 0.15 for lines above 170 cm⁻¹, and mostly by up to 0.4 for those from 90 to 150, and none under 90 was compared. For a line near 90 cm⁻¹ that pressure softens fast, they were −5.9 and −4.4.", "In our tests on 20 non-magnetic metals in r²SCAN, 1.5 times the k-points along each axis changed the highest line's Grüneisen parameter by 3% or less in 18, and by 10 and 14% in the other two.", "The k-points can move a metal's low modes far: in our tests a denser mesh raised one by half in one metal, and made a large imaginary one real in another.", "The values leave out spin–orbit coupling.", "The remaining notes are on the crystal's structure and ground state.", "r²SCAN can give a metal moments that are too large, or that the real one lacks, and can choose the wrong order."], "caution": "Some of these results are doubtful; see the notes after them.", "structure": {"cell": {"a": 6.187, "b": 3.489, "c": 7.361}, "sites": [["Ta", "4c", 0.033, 0.25, 0.1664], ["Mn", "4c", 0.1398, 0.25, 0.5614], ["P", "4c", 0.2676, 0.25, 0.8673]], "relaxed_in": "r²SCAN", "starting_structure": "a calculated one from the Materials Project"}, "values": {"highest_mode_slope_cm-1_per_GPa": 3.0, "highest_mode_gruneisen_parameter": 1.46, "least_gruneisen_parameter_of_modes_from_50_cm-1": 1.15, "modes": [{"frequency_cm-1": 106, "symmetry": "B1g", "allowed_in": "Raman", "gruneisen_parameter": 2.0, "slope_cm-1_per_GPa": 1.1, "kinetic_energy_and_motion": "Ta 95%"}, {"frequency_cm-1": 108, "symmetry": "Ag", "allowed_in": "Raman", "gruneisen_parameter": 2.4, "slope_cm-1_per_GPa": 1.3, "kinetic_energy_and_motion": "Ta 89%"}, {"frequency_cm-1": 121, "symmetry": "B1u", "allowed_in": "infrared", "gruneisen_parameter": 2.4, "slope_cm-1_per_GPa": 1.5, "kinetic_energy_and_motion": "Ta 82%"}, {"frequency_cm-1": 122, "symmetry": "B3u", "allowed_in": "infrared", "gruneisen_parameter": 2.3, "slope_cm-1_per_GPa": 1.4, "kinetic_energy_and_motion": "Ta 98%"}, {"frequency_cm-1": 122, "symmetry": "Au", "allowed_in": "neither Raman nor infrared", "gruneisen_parameter": 1.9, "slope_cm-1_per_GPa": 1.2, "kinetic_energy_and_motion": "Ta 100%"}, {"frequency_cm-1": 122, "symmetry": "B2g", "allowed_in": "Raman", "gruneisen_parameter": 2.3, "slope_cm-1_per_GPa": 1.4, "kinetic_energy_and_motion": "Ta 95%"}, {"frequency_cm-1": 123, "symmetry": "B3g", "allowed_in": "Raman", "gruneisen_parameter": 2.4, "slope_cm-1_per_GPa": 1.5, "kinetic_energy_and_motion": "Ta 98%"}, {"frequency_cm-1": 133, "symmetry": "Ag", "allowed_in": "Raman", "gruneisen_parameter": 1.6, "slope_cm-1_per_GPa": 1.1, "kinetic_energy_and_motion": "Ta 92%"}, {"frequency_cm-1": 150, "symmetry": "B2g", "allowed_in": "Raman", "gruneisen_parameter": 1.7, "slope_cm-1_per_GPa": 1.3, "kinetic_energy_and_motion": "Ta 99%"}, {"frequency_cm-1": 167, "symmetry": "Au", "allowed_in": "neither Raman nor infrared", "gruneisen_parameter": 2.2, "slope_cm-1_per_GPa": 1.8, "kinetic_energy_and_motion": "Mn 89%"}, {"frequency_cm-1": 186, "symmetry": "B2u", "allowed_in": "infrared", "gruneisen_parameter": 1.92, "slope_cm-1_per_GPa": 1.8, "kinetic_energy_and_motion": "Mn 69%, Ta 28%"}, {"frequency_cm-1": 194, "symmetry": "B3u", "allowed_in": "infrared", "gruneisen_parameter": 2.0, "slope_cm-1_per_GPa": 1.9, "kinetic_energy_and_motion": "Mn 67%, Ta 24%"}, {"frequency_cm-1": 208, "symmetry": "B1u", "allowed_in": "infrared", "gruneisen_parameter": 1.71, "slope_cm-1_per_GPa": 1.8, "kinetic_energy_and_motion": "Mn 49%, Ta 32%, P 19%"}, {"frequency_cm-1": 213, "symmetry": "B1g", "allowed_in": "Raman", "gruneisen_parameter": 1.75, "slope_cm-1_per_GPa": 1.9, "kinetic_energy_and_motion": "Mn 84%, P 16%"}, {"frequency_cm-1": 214, "symmetry": "B1u", "allowed_in": "infrared", "gruneisen_parameter": 2.14, "slope_cm-1_per_GPa": 2.3, "kinetic_energy_and_motion": "Mn 83%, Ta 15%"}, {"frequency_cm-1": 227, "symmetry": "B3g", "allowed_in": "Raman", "gruneisen_parameter": 1.36, "slope_cm-1_per_GPa": 1.6, "kinetic_energy_and_motion": "Mn 85%"}, {"frequency_cm-1": 230, "symmetry": "Ag", "allowed_in": "Raman", "gruneisen_parameter": 1.53, "slope_cm-1_per_GPa": 1.8, "kinetic_energy_and_motion": "Mn 72%, P 21%"}, {"frequency_cm-1": 252, "symmetry": "B3u", "allowed_in": "infrared", "gruneisen_parameter": 1.88, "slope_cm-1_per_GPa": 2.4, "kinetic_energy_and_motion": "Mn 91%"}, {"frequency_cm-1": 257, "symmetry": "Ag", "allowed_in": "Raman", "gruneisen_parameter": 1.72, "slope_cm-1_per_GPa": 2.2, "kinetic_energy_and_motion": "Mn 80%"}, {"frequency_cm-1": 261, "symmetry": "B2g", "allowed_in": "Raman", "gruneisen_parameter": 1.8, "slope_cm-1_per_GPa": 2.4, "kinetic_energy_and_motion": "Mn 93%"}, {"frequency_cm-1": 265, "symmetry": "B2g", "allowed_in": "Raman", "gruneisen_parameter": 1.78, "slope_cm-1_per_GPa": 2.4, "kinetic_energy_and_motion": "Mn 92%"}, {"frequency_cm-1": 342, "symmetry": "B3u", "allowed_in": "infrared", "gruneisen_parameter": 1.81, "slope_cm-1_per_GPa": 3.1, "kinetic_energy_and_motion": "P 94%"}, {"frequency_cm-1": 348, "symmetry": "B2g", "allowed_in": "Raman", "gruneisen_parameter": 1.15, "slope_cm-1_per_GPa": 2.0, "kinetic_energy_and_motion": "P 93%; stretches Mn–P"}, {"frequency_cm-1": 357, "symmetry": "Ag", "allowed_in": "Raman", "gruneisen_parameter": 1.94, "slope_cm-1_per_GPa": 3.5, "kinetic_energy_and_motion": "P 78%, Mn 16%; stretches Mn–P"}, {"frequency_cm-1": 385, "symmetry": "Au", "allowed_in": "neither Raman nor infrared", "gruneisen_parameter": 1.72, "slope_cm-1_per_GPa": 3.3, "kinetic_energy_and_motion": "P 89%; stretches Mn–P"}, {"frequency_cm-1": 386, "symmetry": "B3u", "allowed_in": "infrared", "gruneisen_parameter": 1.61, "slope_cm-1_per_GPa": 3.1, "kinetic_energy_and_motion": "P 80%, Mn 20%; stretches Mn–P"}, {"frequency_cm-1": 386, "symmetry": "B2u", "allowed_in": "infrared", "gruneisen_parameter": 1.73, "slope_cm-1_per_GPa": 3.4, "kinetic_energy_and_motion": "P 86%; stretches Mn–P"}, {"frequency_cm-1": 388, "symmetry": "B1u", "allowed_in": "infrared", "gruneisen_parameter": 1.61, "slope_cm-1_per_GPa": 3.1, "kinetic_energy_and_motion": "P 88%; stretches Mn–P"}, {"frequency_cm-1": 388, "symmetry": "B2g", "allowed_in": "Raman", "gruneisen_parameter": 1.6, "slope_cm-1_per_GPa": 3.1, "kinetic_energy_and_motion": "P 90%; stretches Mn–P"}, {"frequency_cm-1": 389, "symmetry": "B3g", "allowed_in": "Raman", "gruneisen_parameter": 1.78, "slope_cm-1_per_GPa": 3.5, "kinetic_energy_and_motion": "P 87%; stretches Mn–P"}, {"frequency_cm-1": 401, "symmetry": "Ag", "allowed_in": "Raman", "gruneisen_parameter": 1.43, "slope_cm-1_per_GPa": 2.9, "kinetic_energy_and_motion": "P 74%, Mn 25%; stretches Mn–P"}, {"frequency_cm-1": 402, "symmetry": "B1g", "allowed_in": "Raman", "gruneisen_parameter": 1.76, "slope_cm-1_per_GPa": 3.5, "kinetic_energy_and_motion": "P 79%, Mn 15%; stretches Mn–P"}, {"frequency_cm-1": 409, "symmetry": "B1u", "allowed_in": "infrared", "gruneisen_parameter": 1.46, "slope_cm-1_per_GPa": 3.0, "kinetic_energy_and_motion": "P 75%, Mn 23%; stretches Mn–P"}], "bulk_modulus_GPa": 199, "percent_change_of_axes_for_1_percent_of_volume": {"a": 0.3, "b": 0.26, "c": 0.44}}, "ground_state": {"method": "r²SCAN", "program": "dft", "energy_above_hull_meV_per_atom": 0, "magnetic_order": "antiferromagnetic"}, "notes_on_the_results": {"notes": ["If it's really a metal, free electrons largely hide the infrared lines.", "A separate calculation of its harmonic spectrum, by frozen waves, found no imaginary mode at its own wavevectors."]}, "run_times": {"this_property": ["r²SCAN relaxation in a fixed cell, 6 runs (12 atoms, 540 k-points, spin-polarised): from 32 s to 68 s (both of those: 3 steps) on 16 vCPUs, summing to 4.2 min.", "r²SCAN finite-difference Γ-point phonons with their ground state, 3 runs (12 atoms, 540 k-points, spin-polarised): 22 to 25 min each on 16 vCPUs (AMD EPYC), summing to 69 min.", "Together these used 19 vCPU-hours."]}}